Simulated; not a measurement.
{"formula": "Eu2SiO4", "space_group": "Pnma", "property": "refractive index and optical absorption", "method": {"name": "r²SCAN by independent particles, moved to HSE06's gap, without excitons, local fields, phonons or spin–orbit coupling", "program": "dft", "known_error": "We have no test on magnets, and in our tests on 54 other crystals with direct gaps over 1.2 eV, it missed the refractive index measured below the gap by 3% on average."}, "notes": ["The onsets share the error of HSE06's gap. In our tests on three rock-salt chalcogenides of divalent europium, HSE06's gap was 1 to 1.5 eV narrower than the measured one, and we have no test on its other compounds.", "The remaining notes are on the crystal's structure and ground state.", "r²SCAN can make the volume of a compound of divalent Eu 5% too small.", "r²SCAN puts europium's filled 4f states too high, so the real gap may be much wider than r²SCAN's.", "r²SCAN can choose the wrong magnetic order, or give one to a crystal that really has none."], "caution": "Some of these results are doubtful; see the notes after them.", "values": {"refractive_index_at_long_wavelengths": 1.95, "electronic_permittivity": 3.81, "refractive_index_at_589_nm": 2.05, "refractive_index_at_589_nm_by_polarisation": {"along a": 2.07, "along b": 2.04, "along c": 2.04}, "birefringence_at_long_wavelengths": 0.028, "birefringence_at_589_nm": 0.039, "abbe_number": null, "onset_of_direct_absorption_at_1_per_μm_eV": 2.43, "onset_above_band_gap_eV": 0.24, "onset_of_direct_absorption_at_10_per_μm_eV": 3.29, "direct_absorption_at_589_nm_per_μm": 0, "efficiency_of_an_ideal_solar_cell_0.5_μm_thick_by_direct_absorption_percent": 12.6}, "measured": ["Measured on Eu2SiO4 (phase not stated): refractive index 1.84 (at 589 nm, least principal value).", "Measured on Eu2SiO4 (P21/c): refractive index 1.886 (at 589 nm, least principal value, 295 K, interference microscopy on immersed wedges).", "Measured on Eu2SiO4 (P21/c): refractive index 1.893 (at 589 nm, middle principal value, 295 K, interference microscopy on immersed wedges).", "Measured on Eu2SiO4 (P21/c): refractive index 1.915 (at 589 nm, greatest principal value, 295 K, interference microscopy on immersed wedges).", "Measured on Eu2SiO4 (phase not stated): refractive index 1.86 (at 589 nm, greatest principal value)."], "structure": {"cell": {"a": 7.063, "b": 5.543, "c": 9.822}, "sites": [["Eu", "4c", 0.0073, 0.25, 0.1965], ["Eu", "4c", 0.3462, 0.25, 0.927], ["Si", "4c", 0.278, 0.25, 0.5779], ["O", "4c", 0.0072, 0.25, 0.9226], ["O", "4c", 0.1901, 0.25, 0.4225], ["O", "8d", 0.1931, 0.0092, 0.6506]], "relaxed_in": "r²SCAN", "starting_structure": "a calculated one from the Materials Project"}, "ground_state": {"method": "r²SCAN", "program": "dft", "energy_above_hull_meV_per_atom": 10, "magnetic_order": "ferromagnetic"}, "notes_on_the_results": {"notes": ["Every transition is moved up by 1.88 eV, which makes the least direct gap 2.19 eV, as in HSE06. That is also its band gap.", "The transition across r²SCAN's least direct gap, at Γ, is weak: its Kane energy 2|p|²/m is 0.03 eV, as a mean over polarisations (0.06 along a, 0.02 along b and 0.02 along c). That is summed over the 6 transitions within about 0.03 eV of the lowest. No transition at that point up to 3.0 eV higher has a mean Kane energy of 1 eV.", "Some polarisation reaches 1 per μm at 2.29 eV, and at 2.58 eV all of them do, a spread of 0.29 eV. By axis, it is first reached at 2.29 eV along a, 2.44 eV along b and 2.58 eV along c.", "Up to 9 eV, the mean ε₂, smoothed by 0.1 eV, has peaks of 2.3 at 4.1 eV and 0.62 at 7.4 eV.", "The mean index rises by 0.0825 from 656 to 486 nm, for an Abbe number of 12.8, which doesn't count, since the crystal absorbs at or near those wavelengths.", "Sunlight (AM1.5G) offers 10.8 mA/cm² above the band gap of 2.19 eV, of which a film 500 nm thick on a mirror, with no reflection at its front, absorbs 7.3. With only the radiative loss of a perfect absorber with that gap, a film's efficiency would be 12.6%. That is as uncertain as the absorption near the edge.", "The shift exceeds the gap that it corrects, so the strength of the absorption near the edge is uncertain. Where that absorption is strong, the index is uncertain too, even at long wavelengths. In a magnet one shift for all transitions is crude, and those within an ion's own shell, which colour many such crystals, are missing. r²SCAN misplaces the f levels of Eu, so the transitions from or to them are unreliable.", "The remaining notes are on the crystal's structure and ground state.", "The crystal lies 10 meV per atom above another structure of this formula, one from the Materials Project in space group P2_1/c."]}, "run_times": {"this_property": ["HSE06 single point with band energies (28 atoms, 24 k-points, bands at 6 k-points, spin-polarised): 78 s on 16 vCPUs (AMD EPYC).", "r²SCAN single point with independent-particle optics (28 atoms, 108 k-points, 331 bands, k·p interpolation between the k-points, spin-polarised): 2.5 min on 16 vCPUs (AMD EPYC).", "r²SCAN single point with independent-particle optics (28 atoms, 108 k-points, 1 k-point for the optics, 129 empty bands, spin-polarised): 88 s on 16 vCPUs (AMD EPYC).", "Together these used 84 vCPU-minutes."]}}